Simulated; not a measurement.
{"material": "amorphous La₅₆Si₄₄ oxynitride with 27% N", "family": "silicate, aluminate and oxynitride glasses", "design": {"Al": 0, "Mg": 0, "Sr": 0, "La": 56, "Y": 0, "Sc": 0, "Ta": 0, "Ti": 0, "nitrogen": 27}, "nominal_atomic_percent": {"La": 22.26, "Si": 17.49, "O": 43.98, "N": 16.27}, "method": "A learned potential (a NEP fitted to r²SCAN) cooled 16 melts of about 400 atoms from 3721 K at 7 K/ps in LAMMPS. Anions were kept from pairing in the melts, and any percentage of N in the name is of the anions. The densities and neighbours are the potential's, at 300 K, over the 16 that stayed amorphous. The mean coordination counts the anions around a cation, which lie within 3.2 Å of La and 2.1 Å of Si, or 0.1 Å more for nitrogen. The neighbours are counted in the same way. The rest are means over small cells, which the potential quenched faster. r²SCAN in the DFT code relaxed the atoms without spin, in a cell whose volume the potential had set, and HSE06 was run on the result. A gap lies between a cell's highest filled and lowest empty levels at Γ, so tail and defect states count. The formation energy is from the elements' crystals and O₂ and N₂ molecules, with no correction. The quench is many orders of magnitude faster than any real melt's, and the glass has no hydrogen or pores, so a deposited film may be denser or lighter. This composition may crystallise, unmix or lose nitrogen when it is really melted.", "check_against_measurements": {"summary": "This method's density was compared with 56 measurements on bulk silicate, aluminate and oxynitride glasses, of which 23 were new after the potential's last refit. It was 4% low on average and 11% low at worst, in the only glass with Ta, and a change between two glasses was off by 3.7% (root mean square). Only one glass had Ti, and every one with nitrogen also had Mg, Sr, Sc, Y or La. The number density is the same quantity over the known mean mass, so it has the same errors. No deposited film was compared, and nor was any gap, formation energy or coordination number.", "properties": {"density": {"bar": "met", "least_change_taken_as_resolved": "8%"}, "number density": {"bar": "met", "least_change_taken_as_resolved": "8%"}}}, "density_g_per_cm3": {"mean": 5.036, "standard_error": 0.011}, "atoms_per_nm3": {"mean": 67.175, "standard_error": 0.151}, "mean_coordination": {"mean": 5.757, "standard_error": 0.014}, "formation_energy_ev_per_atom": {"mean": -2.841, "standard_error": 0.016}, "r2scan_gap_ev": {"mean": 3.045, "standard_error": 0.16}, "hse06_gap_ev": {"mean": 3.95, "standard_error": 0.181}, "each_glass_density_g_per_cm3": [4.993, 5.099, 4.947, 5.044, 5.037, 5.07, 5.078, 5.059, 5.049, 4.969, 5.041, 5.096, 5.064, 4.977, 5.04, 5.012], "neighbours": {"La": {"O": {"number": 5.469, "distance_angstrom": 2.57}, "N": {"number": 1.669, "distance_angstrom": 2.69}}, "Si": {"O": {"number": 2.275, "distance_angstrom": 1.657}, "N": {"number": 1.725, "distance_angstrom": 1.718}}}, "small_cells": {"asked": 6, "relaxed": 6, "with_hse06": 6, "whose_relaxation_ended_early": 0, "with_crystalline_order": 0}, "run_times": ["a learned potential's quench at 7 K/ps in LAMMPS, 4 melts to a run, 4 runs (400 atoms): 4,468 to 5,013 s each on 4 vCPUs (AMD EPYC).", "a learned potential's quench of 6 small cells in LAMMPS (78 atoms): 268 s on 4 vCPUs (AMD EPYC).", "r²SCAN relaxation, 6 runs (78 to 83 atoms): 42 to 89 s each on 16 vCPUs (AMD EPYC, Intel Xeon).", "r²SCAN single point, 6 runs (78 to 83 atoms): 6 to 15 s each on 16 vCPUs (AMD EPYC, Intel Xeon).", "HSE06 single point, 6 runs (78 to 83 atoms): 21 to 27 s each on 16 vCPUs (AMD EPYC)."]}